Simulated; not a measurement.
{"formula": "Fe15Ir", "space_group": "Pm-3m", "property": "relaxed structure and formation energy", "method": {"name": "r²SCAN", "program": "dft", "known_error": "On magnetic metals in our tests, it missed measured formation enthalpies by 0.08 eV per atom and volumes by 2% on average. Its competing phases and elements may have used one too. Put on one zero, their energies agreed within 0.13 meV per atom in nine of ten, but about one magnetic run in fifty ended in another state."}, "notes": ["A learned potential took the relaxation's first steps, and DFT finished it. No distortion of lower symmetry was looked for, except any that an order of spins or orbitals brings, so the crystal may be unstable against one.", "The values with spin–orbit coupling rest on a further run, with no atom moved and the spins started along c. All the others leave it out.", "The hull is built from a list of measured and predicted phases of these elements, in the same method. Most of those were relaxed by a learned potential and then loosely by DFT, which in a few left the potential's cell as it was.", "In our tests the cohesive energies of 22 transition metals missed by 0.4 eV per atom on average, and a compound carries its elements' errors in proportion.", "The states at the Fermi level are averaged over about 0.1 eV.", "A label such as Fe1 counts that element's sites, in the structure's order.", "The formation energy is relative to ferromagnetic bcc Fe and fcc Ir.", "Our list of phases has no other structure of this formula, so none was compared.", "r²SCAN puts the magnetic metals Cr, Fe and Co too low in energy beside many of their compounds, so one that has been made can seem unstable, most of all where that element is among its competing phases. In our tests, the formation energies of CoSb, Co₂P, Zr₂Co, HfCo₂, FeGe, FeSi and Cr₃Si lay about 0.1 to 0.2 eV per atom above measured ones, but those of Pt's alloys with Cr or Fe (CrPt₃, FePt, FePt₃ and Fe₃Pt) lay about as far below.", "r²SCAN can give a metal moments that are too large, or that the real one lacks, and can choose the wrong order."], "structure": {"cell": {"a": 5.762}, "sites": [["Fe", "1a", 0, 0, 0], ["Fe", "3c", 0, 0.5, 0.5], ["Fe", "3d", 0.5, 0, 0], ["Fe", "8g", 0.2468, 0.2468, 0.2468], ["Ir", "1b", 0.5, 0.5, 0.5]], "relaxed_in": "r²SCAN", "before_relaxation": {"source": "a calculated one, made by putting other elements into a structure from the Materials Project or the Crystallography Open Database and relaxing it with the learned potential PET-OMat", "space_group": "Pm-3m", "cell": {"a": 5.737}, "sites": [["Fe", "1a", 0, 0, 0], ["Fe", "3c", 0, 0.5, 0.5], ["Fe", "3d", 0.5, 0, 0], ["Fe", "8g", 0.2465, 0.2465, 0.2465], ["Ir", "1b", 0.5, 0.5, 0.5]]}}, "values": {"formation_energy_eV_per_atom": -0.048, "energy_above_hull_meV_per_atom": 0, "cohesive_energy_eV_per_atom": 4.87, "band_gap_eV": 0.0, "states_at_fermi_level_per_eV_per_atom": 0.73, "unenhanced_sommerfeld_coefficient_mJ_per_K2_per_mol_of_atoms": 1.73, "density_g_per_cm3": 8.94, "volume_Å3_per_atom": 11.96, "magnetic_order": "ferromagnetic", "kind_of_order_is_decided_in_this_method": true, "net_moment_μB_per_formula_unit": 40.9, "formation_energy_with_spin_orbit_eV_per_atom": -0.049, "band_gap_with_spin_orbit_eV": 0.0, "states_at_fermi_level_with_spin_orbit_per_eV_per_atom": 0.71, "dimensions_of_bonding": 3, "is_polar": false, "nearest_neighbours_Å": {"Fe–Fe": 2.46, "Fe–Ir": 2.53}, "neighbours": {"Fe1": "14 Fe (8 at 2.46 and 6 at 2.88 Å)", "Fe2": "12 Fe (8 at 2.51 and 4 at 2.88 Å) and 2 Ir at 2.88 Å", "Fe3": "14 Fe (8 at 2.48 and 6 at 2.88 Å)", "Fe4": "13 Fe (7 at 2.46 to 2.51 and 6 at 2.84 to 2.92 Å) and 1 Ir at 2.53 Å", "Ir": "14 Fe (8 at 2.53 and 6 at 2.88 Å)"}, "lowest_mixture_of_other_formulas": [{"formula": "Fe7Ir", "space_group": "Im-3m", "share_of_atoms": 0.5, "formation_energy_eV_per_atom": -0.096, "structure_is_by_analogy": true}, {"formula": "Fe", "share_of_atoms": 0.5}], "energy_above_that_mixture_meV_per_atom": 0}, "notes_on_the_results": {"notes": ["The relaxed crystal is itself among the listed phases, one built by analogy with a form of Fe₁₅Co."]}, "run_times": {"relaxation_and_ground_state": ["The learned potential PET-OMat, first guess at the structure, which DFT may not use (16 atoms): 7 s on 4 vCPUs (Intel Xeon).", "r²SCAN single point, 9 runs: from 8 s (16 atoms, 256 k-points, light settings) to 88 s (32 atoms, 128 k-points, spin-polarised, light settings) on 4 vCPUs, summing to 3.3 min.", "r²SCAN single point, 2 runs (spin-polarised): 16 s (16 atoms, 1,024 k-points) and 1.7 min (32 atoms, 480 k-points) on 16 vCPUs (AMD EPYC).", "r²SCAN relaxation (16 atoms, 256 k-points, spin-polarised, 6 steps): 64 s on 4 vCPUs (AMD EPYC 7R43).", "r²SCAN relaxation (32 atoms, 175 k-points, spin-polarised, 7 steps): 8 s on one H100 GPU.", "r²SCAN single point, 2 runs (16 atoms, 256 k-points, spin-polarised, light settings): 33 to 43 s each on 4 vCPUs (AMD EPYC).", "r²SCAN single point, 2 runs (16 atoms, 256 k-points, spin-polarised, light settings): 69 s to 1.8 min each on 16 vCPUs.", "r²SCAN single point, with its SCF unconverged (16 atoms, 256 k-points, spin-polarised, light settings): 3.0 min on 4 vCPUs (AMD EPYC).", "r²SCAN single point with band energies (16 atoms, 1,024 k-points, bands at 55 k-points, spin-polarised): 51 s on 4 vCPUs (Intel Xeon 6975P-C).", "r²SCAN single point with density of states (16 atoms, 5×5×5 k-mesh, 10×10×10 k-mesh for the density of states, spin-polarised): 49 s on 4 vCPUs (AMD EPYC 7R13).", "r²SCAN+SOC single point with density of states (16 atoms, 5×5×5 k-mesh, 10×10×10 k-mesh for the density of states): 21 s on one H100 GPU.", "Together these used 2.0 vCPU-hours and 29 s of an H100."]}}